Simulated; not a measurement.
{"formula": "C14H14O2", "space_group": "P-1", "property": "relaxed structure and formation energy", "method": {"name": "r²SCAN+rVV10", "program": "dft", "known_error": "On molecular and organic crystals with hydrogen in our tests, none with a Hubbard U, it put 14 formation energies 0.1 eV per atom below their measured enthalpies, and made volumes 5% too small, on average. Its competing phases and elements may have used any of our builds. Put on one zero, their energies agreed within 0.13 meV per atom in nine of ten, but about one magnetic run in fifty ended in another state."}, "notes": ["The hull is built from a list of measured and predicted phases of these elements, in the same method. Most of those were relaxed by a learned potential and then loosely by DFT, which in a few left the potential's cell as it was.", "The formation energy leaves out zero-point energy, which matters with so much hydrogen.", "The cohesive energy is relative to free atoms, and not to free molecules.", "An organic compound can lie far above the hull and still keep, since its bonds change only over high barriers.", "The groups are judged by their atoms' distances, and leave out bonds to metals.", "A label such as C1 counts that element's sites, in the structure's order.", "The formation energy is relative to graphite, H₂ molecules and O₂ molecules.", "Our list of phases has no other structure of this formula, so none was compared.", "In a crystal of molecules, the gap in r²SCAN+rVV10 was typically 35 to 45% narrower than by G₀W₀ in our tests."], "structure": {"cell": {"a": 5.172, "b": 9.764, "c": 10.857, "alpha": 88.9, "beta": 107.29, "gamma": 102.98}, "sites": [["C", "2i", 0.0372, 0.3302, 0.196], ["C", "2i", 0.0627, 0.3185, 0.9806], ["C", "2i", 0.0914, 0.3477, 0.7649], ["C", "2i", 0.1407, 0.9819, 0.3298], ["C", "2i", 0.1703, 0.8859, 0.4398], ["C", "2i", 0.1923, 0.7779, 0.0596], ["C", "2i", 0.2027, 0.9596, 0.222], ["C", "2i", 0.1812, 0.3729, 0.1071], ["C", "2i", 0.2212, 0.7641, 0.8421], ["C", "2i", 0.2176, 0.714, 0.2836], ["C", "2i", 0.3035, 0.8315, 0.1981], ["C", "2i", 0.3345, 0.8169, 0.9693], ["C", "2i", 0.2997, 0.6592, 0.5232], ["C", "2i", 0.3171, 0.7707, 0.4246], ["H", "2i", 0.0361, 0.1627, 0.5513], ["H", "2i", 0.0644, 0.075, 0.3391], ["H", "2i", 0.0856, 0.6169, 0.5224], ["H", "2i", 0.1264, 0.3719, 0.2953], ["H", "2i", 0.1781, 0.0349, 0.1466], ["H", "2i", 0.2843, 0.9468, 0.5312], ["H", "2i", 0.3356, 0.7958, 0.7734], ["H", "2i", 0.3186, 0.6288, 0.2747], ["H", "2i", 0.3809, 0.4476, 0.1339], ["H", "2i", 0.3832, 0.5714, 0.504], ["H", "2i", 0.4215, 0.7033, 0.6202], ["H", "2i", 0.4621, 0.1794, 0.5585], ["H", "2i", 0.5388, 0.8878, 1.0008], ["H", "2i", 0.5317, 0.8587, 0.2242], ["O", "2i", 0.214, 0.3629, 0.8952], ["O", "2i", 0.2397, 0.3881, 0.6979]], "relaxed_in": "r²SCAN+rVV10", "before_relaxation": {"source": "a measured one from the Crystallography Open Database", "space_group": "P-1", "cell": {"a": 5.191, "b": 10.109, "c": 11.001, "alpha": 90.47, "beta": 103.35, "gamma": 103.34}, "sites": [["C", "2i", 0.0578, 0.3315, 0.1958], ["C", "2i", 0.0714, 0.3174, 0.9813], ["C", "2i", 0.0857, 0.3465, 0.7658], ["C", "2i", 0.1339, 0.9724, 0.326], ["C", "2i", 0.1712, 0.8804, 0.4316], ["C", "2i", 0.1775, 0.7777, 0.0496], ["C", "2i", 0.19, 0.9527, 0.2163], ["C", "2i", 0.1926, 0.3721, 0.1024], ["C", "2i", 0.1939, 0.7613, 0.8322], ["C", "2i", 0.2184, 0.7169, 0.2698], ["C", "2i", 0.2923, 0.8308, 0.1837], ["C", "2i", 0.3102, 0.8148, 0.9542], ["C", "2i", 0.3203, 0.6655, 0.5024], ["C", "2i", 0.3217, 0.7732, 0.4066], ["H", "2i", 0.015, 0.1669, 0.5534], ["H", "2i", 0.069, 0.0528, 0.3407], ["H", "2i", 0.132, 0.6178, 0.5055], ["H", "2i", 0.141, 0.3713, 0.2828], ["H", "2i", 0.162, 0.0193, 0.1503], ["H", "2i", 0.273, 0.9357, 0.5121], ["H", "2i", 0.293, 0.7898, 0.7662], ["H", "2i", 0.305, 0.6445, 0.2567], ["H", "2i", 0.368, 0.4387, 0.1184], ["H", "2i", 0.419, 0.599, 0.4822], ["H", "2i", 0.419, 0.7075, 0.5888], ["H", "2i", 0.486, 0.1782, 0.5863], ["H", "2i", 0.49, 0.8806, 0.9757], ["H", "2i", 0.491, 0.8582, 0.1997], ["O", "2i", 0.2148, 0.36, 0.8902], ["O", "2i", 0.2247, 0.3881, 0.6945]]}}, "values": {"formation_energy_eV_per_atom": -0.156, "energy_above_hull_meV_per_atom": 165, "cohesive_energy_eV_per_atom": 5.03, "band_gap_eV": 3.97, "gap_is_direct": true, "least_direct_gap_eV": 3.97, "density_g_per_cm3": 1.4, "volume_Å3_per_atom": 8.49, "magnetic_order": "none", "covalent_groups_of_non_metals_per_formula_unit": {"C14H14O2": 1}, "dimensions_of_bonding": 0, "is_polar": false, "nearest_neighbours_Å": {"C–H": 1.08, "C–O": 1.21, "C–C": 1.34}, "neighbours": {"C1, C8, C9 and C12": "1 H at 1.08 to 1.09 Å and 2 C at 1.39 Å (C–C–C 119 to 121°)", "C2": "1 O at 1.39 Å and 2 C at 1.39 Å", "C3": "2 O at 1.21 and 1.36 Å (117° apart) and 1 C at 1.51 Å", "C4 and C7": "1 H at 1.09 Å and 2 C (1 at 1.34 and 1 at 1.50 to 1.51 Å) (C–C–C 123 to 124°)", "C5": "2 H at 1.10 Å (105° apart) and 2 C at 1.50 and 1.53 Å (C–C–C 113°)", "C6": "3 C (2 at 1.39 and 1 at 1.50 Å)", "C10, C11 and C14": "1 H at 1.10 Å and 3 C at 1.50 to 1.53 Å", "C13": "3 H at 1.09 Å and 1 C at 1.52 Å", "H1, H2, H3, H4, H5, H6, H7, H8, H9, H10, H11, H12, H13 and H14": "1 C at 1.08 to 1.10 Å", "O1": "2 C at 1.36 and 1.39 Å (121° apart)", "O2": "1 C at 1.21 Å"}, "lowest_mixture_of_other_formulas": [{"formula": "CH4", "space_group": "I-43m", "share_of_atoms": 0.417, "formation_energy_eV_per_atom": -0.258, "structure_is_from": "the Materials Project"}, {"formula": "C", "share_of_atoms": 0.383}, {"formula": "H2O", "space_group": "R-3", "share_of_atoms": 0.2, "formation_energy_eV_per_atom": -1.067, "structure_is_from": "the Materials Project"}], "energy_above_that_mixture_meV_per_atom": 165}, "measured": ["Measured at 200 K: a = 5.191 Å, b = 10.109 Å, c = 11.001 Å, α = 90.47°, β = 103.35° and γ = 103.34° (Journal of Organic Chemistry, 2006; COD 4021846). The relaxed volume is 6.6% smaller. In the measured cell, the relaxed fractional coordinates put every atom but H within 0.28 Å of its measured place, and every H within 0.41 Å. A measured place of H is often rough, above all where it was found with X-rays, which hardly see H and put it too near the atom that it is bonded to."], "notes_on_the_results": {"notes": ["DFT reaches this structure both by itself and after a learned potential has taken the relaxation's first steps. No distortion of lower symmetry was looked for, except any that an order of spins or orbitals brings, so the crystal may be unstable against one.", "Its volume ends 7% smaller than in the measured structure from which it began. The calculation leaves out thermal and zero-point expansion.", "The strongest bonds, judged by their lengths, form separate C₁₄H₁₄O₂ groups, and the shortest contact between those is H–H at 2.06 Å. Between atoms other than H it is C–O at 3.13 Å.", "No moments survive from a start with parallel spins.", "The band gap is direct, at the zone-boundary point k = (0.5, 0, 0). Here k is in the reciprocal axes of the conventional cell."]}, "run_times": {"relaxation_and_ground_state": ["The learned potential PET-MAD, first guess at the structure, which DFT may not use (60 atoms): 34 s on 4 vCPUs (AMD EPYC).", "r²SCAN+rVV10 single point, 2 runs (60 atoms, 20 k-points, spin-polarised): 15 to 18 s each on 16 vCPUs (Intel Xeon).", "r²SCAN+rVV10 relaxation, 5 runs (60 atoms): from 16 s (16 k-points, 7 steps) to 38 s (16 k-points, 13 steps) on 16 vCPUs (Intel Xeon), summing to 2.2 min.", "r²SCAN+rVV10 single point with band energies, 3 runs (60 atoms, 20 k-points): from 10 s (bands at 15 k-points) to 32 s (bands at 113 k-points) on 16 vCPUs (Intel Xeon), summing to 54 s.", "Together these used 60 vCPU-minutes."]}}